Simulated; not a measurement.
{"formula": "CsRbZrCl6", "space_group": "P-31c", "property": "refractive index and optical absorption", "method": {"name": "r²SCAN+rVV10 by independent particles, moved to HSE06's gap, without excitons, local fields, phonons or spin–orbit coupling", "program": "dft", "known_error": "In our tests on 54 crystals with direct gaps over 1.2 eV, it missed the refractive index measured below the gap by 3% on average, while Abbe numbers were about a quarter too high, and absorption near the edge was often only half the measured."}, "notes": ["The onsets rest on HSE06's gap, which is too narrow in such halides, and leave out excitons, which lower a real edge and so take back part of that error. In our tests on five, that gap lay from 1.5 eV under the measured edge of absorption to 0.3 above it.", "The remaining notes are on the crystal's structure and ground state.", "The gap of a halide in r²SCAN+rVV10 is typically 25 to 35% too narrow, by our tests."], "values": {"refractive_index_at_long_wavelengths": 1.67, "electronic_permittivity": 2.77, "refractive_index_at_589_nm": 1.7, "refractive_index_at_589_nm_by_polarisation": {"across c": 1.7, "along c": 1.69}, "birefringence_at_long_wavelengths": 0.012, "birefringence_at_589_nm": 0.011, "abbe_number": 29, "onset_of_direct_absorption_at_1_per_μm_eV": 5.09, "onset_above_band_gap_eV": 0.01, "onset_of_direct_absorption_at_10_per_μm_eV": 5.13, "direct_absorption_at_589_nm_per_μm": 0, "efficiency_of_an_ideal_solar_cell_0.5_μm_thick_by_direct_absorption_percent": 0.0}, "structure": {"cell": {"a": 7.959, "c": 11.674}, "sites": [["Cs", "2b", 0, 0, 0], ["Rb", "2c", "1/3", "2/3", 0.25], ["Zr", "2d", "2/3", "1/3", 0.25], ["Cl", "12i", 0.0748, 0.4159, 0.6282]], "relaxed_in": "r²SCAN+rVV10", "starting_structure": "a calculated one from the Alexandria database"}, "ground_state": {"method": "r²SCAN+rVV10", "program": "dft", "energy_above_hull_meV_per_atom": 90, "magnetic_order": "none"}, "notes_on_the_results": {"notes": ["Every transition is moved up by 0.92 eV, which makes the least direct gap 5.07 eV, as in HSE06. That is also its band gap.", "The transition across r²SCAN+rVV10's least direct gap, at Γ, is weak: its Kane energy 2|p|²/m is 0.27 eV, as a mean over polarisations (0.00 across c and 0.81 along c). The first transition at that point whose mean Kane energy is 1 eV or more lies 0.46 eV higher. But absorption is strong just above that gap, so the transition across the least direct gap doesn't describe the edge.", "The polarisations' onsets lie close together: their spread, from where one reaches 1 per μm to where all do, is 0.02 eV.", "Up to 12 eV, the mean ε₂, smoothed by 0.1 eV, has 5 peaks, of which the lowest in energy and the most prominent are 5.5 at 5.8 eV, 3.3 at 8.0 eV, 5.4 at 9.0 eV and 2.3 at 10.3 eV."]}, "run_times": {"this_property": ["HSE06 single point with band energies (18 atoms, 12 k-points, bands at 4 k-points): 52 s on 16 vCPUs (Intel Xeon).", "r²SCAN+rVV10 single point with independent-particle optics (18 atoms, 24 k-points, 191 bands, k·p interpolation between the k-points): 1.8 min on 4 vCPUs (Intel Xeon).", "r²SCAN+rVV10 single point with independent-particle optics (18 atoms, 24 k-points, 1 k-point for the optics, 61 empty bands): 69 s on 4 vCPUs (Intel Xeon).", "Together these used 26 vCPU-minutes."]}}